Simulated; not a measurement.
{"formula": "KNiSnS3", "space_group": "P2_1/m", "property": "band gap", "method": {"name": "HSE06, without phonons or spin–orbit coupling", "program": "dft", "known_error": "In our tests HSE06 left no gap in two magnets that are measured to have one of about 1 eV or more."}, "notes": ["The calculation keeps the crystal's symmetry, so it could miss a gap that needs orbitals or charges to order, or atoms to pair.", "The remaining notes are on the crystal's structure and ground state.", "r²SCAN can give a metal moments that are too large, or that the real one lacks, and can choose the wrong order."], "caution": "The crystal's structure or ground state is in some doubt; see the notes after the results.", "values": {"band_gap_eV": 0.0, "sizes_of_the_largest_moments_within_atomic_spheres_μB": {"Ni": 1.09, "S": 0.13}}, "structure": {"cell": {"a": 8.741, "b": 3.864, "c": 8.786, "beta": 107.45}, "sites": [["K", "2e", 0.1933, 0.25, 0.2423], ["Ni", "2e", 0.0701, 0.25, 0.5766], ["Sn", "2e", 0.6682, 0.25, 0.1465], ["S", "2e", 0.1292, 0.25, 0.8512], ["S", "2e", 0.5432, 0.25, 0.8427], ["S", "2e", 0.8041, 0.25, 0.4506]], "relaxed_in": "r²SCAN", "starting_structure": "a calculated one from the Alexandria database"}, "ground_state": {"method": "r²SCAN", "program": "dft", "energy_above_hull_meV_per_atom": 54, "band_gap_eV": 0.0, "band_gap_with_spin_orbit_eV": 0.0, "magnetic_order": "antiferromagnetic"}, "notes_on_the_results": {"notes": ["The valence and conduction bands overlap, by at least 0.14 eV.", "The remaining notes are on the crystal's structure and ground state.", "The pattern of the opposed spins is in doubt, since the order that was lowest in rougher runs seems to lack a change of structure by which the ground state gained.", "In its magnetic order, a distortion shifts atoms by up to 0.06 Å, which is averaged out in the structure that is given.", "The ground state's bands, in r²SCAN, touch or overlap only slightly, and that functional can close a real gap."]}, "run_times": {"this_property": ["HSE06 single point with band energies, 2 runs (48 atoms, 6 k-points, bands at 3 k-points, spin-polarised): 6.5 to 7.8 min each on 32 vCPUs (Intel Xeon).", "PBEsol+U single point, 2 runs (48 atoms, 4 k-points, spin-polarised): 51 to 68 s each on 4 vCPUs (Intel Xeon).", "PBEsol+U search for the lowest filling of the orbitals (48 atoms, 4 k-points, spin-polarised, light settings): 3.5 min on 16 vCPUs (Intel Xeon).", "Together these used 8.7 vCPU-hours."]}}